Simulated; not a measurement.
{"formula": "C4H14Br4N2Pb", "space_group": "P-1", "property": "surface energy and band edges", "of": {"face": "(-1 1 1)", "termination": "Br, with HBr at 0.83 Å beneath it as cut"}, "method": {"name": "r²SCAN+rVV10 on a slab, with HSE06 for the band edges that are marked so", "program": "dft", "known_error": "In our tests on ten faces, ionisation energies were on average 0.4 eV off in HSE06 and 0.8 in r²SCAN, and up to 1.1 and 1.7 too low (MgO), and seven faces' affinities 0.3 and 0.4 eV off on average, and up to 0.9 and 1.2; the surface energy is untested."}, "notes": ["Layers, chains or molecules can stay where the learned potential left them, with forces under the limit, so the outer atoms' moves are unsure.", "The cut isn't flat, but goes round some atoms.", "The slab is bare and stoichiometric. A learned potential (PET-OMat) chose its cut and starting positions, from which r²SCAN+rVV10 relaxed it, with its middle held. A reconstruction may have been missed.", "The remaining notes are on the crystal's structure and ground state.", "Without spin–orbit coupling, the gap in r²SCAN+rVV10 of a halide of Tl or Pb is typically about 10% too narrow.", "With spin–orbit coupling a gap in r²SCAN+rVV10 is usually too narrow, so it needn't be nearer the real one than the gap without."], "caution": "Some of these results are doubtful; see the notes after them.", "values": {"surface_energy_J_per_m2": 0.26, "ionisation_energy_eV": 6.05, "electron_affinity_eV": 3.17, "ionisation_energy_hse06_eV": 6.28, "electron_affinity_hse06_eV": 3.04, "gap_at_face_eV": 2.88, "tensile_surface_stress_averaged_over_directions_N_per_m": 0.2, "outer_atoms_move_out_from_slab_middle_A": {"Br": -0.38}}, "structure": {"cell": {"a": 7.983, "b": 8.365, "c": 10.508, "alpha": 78.48, "beta": 70.29, "gamma": 89.08}, "sites": [["N", "2i", 0.0865, 0.4929, 0.7442], ["N", "2i", 0.3509, 0.9966, 0.2641], ["H", "2i", 0.0285, 0.4693, 0.2754], ["H", "2i", 0.0743, 0.3673, 0.7712], ["H", "2i", 0.0918, 0.5397, 0.8263], ["H", "2i", 0.1325, 0.734, 0.5108], ["H", "2i", 0.2127, 0.8001, 0.6296], ["H", "2i", 0.2217, 0.947, 0.2948], ["H", "2i", 0.2583, 0.4647, 0.551], ["H", "2i", 0.3443, 0.1209, 0.2342], ["H", "2i", 0.3631, 0.5318, 0.6574], ["H", "2i", 0.3624, 0.034, 0.4509], ["H", "2i", 0.4268, 0.9515, 0.1797], ["H", "2i", 0.4495, 0.7097, 0.3589], ["H", "2i", 0.4291, -0.0092, 0.6744], ["H", "2i", 0.4734, 0.2394, 0.5163], ["Pb", "1a", 0, 0, 0], ["Pb", "1e", 0.5, 0.5, 0], ["C", "2i", 0.2419, 0.7231, 0.5525], ["C", "2i", 0.2495, 0.5471, 0.6211], ["C", "2i", 0.4202, 0.7817, 0.4395], ["C", "2i", 0.4324, 0.9623, 0.3748], ["Br", "2i", 0.0635, 0.1137, 0.6966], ["Br", "2i", 0.2138, 0.7077, 0.9406], ["Br", "2i", 0.2925, 0.3885, 0.3002], ["Br", "2i", 0.3343, 0.206, 0.9478]], "relaxed_in": "r²SCAN+rVV10", "starting_structure": "a measured one from the Crystallography Open Database", "slab": {"atoms": 250, "thickness_A": 23.4, "surface_cell": {"a": 11.66, "b": 12.05, "gamma": 100.3}}}, "ground_state": {"method": "r²SCAN+rVV10", "program": "dft", "energy_above_hull_meV_per_atom": 49, "magnetic_order": "none"}, "notes_on_the_results": {"notes": ["Relaxing moves H atoms by up to 1.4 Å, so the values are of a face that has rearranged, and may no longer end as it was cut.", "The cut breaks 1.4 Pb–Br (3.00 Å) bonds per nm², besides 4.3 H–Br (2.29 to 2.46 Å) contacts, for the two new faces together.", "The values leave out spin–orbit coupling, which takes the crystal's gap from 2.88 to 2.08 eV, and can move both band edges.", "Another cut of this face gives 0.23 J/m²."]}, "run_times": {"this_property": ["The learned potential PET-OMat, first guess at the structure, which DFT may not use (50 atoms): 15 s on 4 vCPUs (AMD EPYC).", "The learned potential PET-OMat, screening and relaxations of candidate slabs, 5 runs: from 9 s (at most 128 atoms) to 17 min (at most 128 atoms, 9 faces) on 16 vCPUs, summing to 44 min.", "r²SCAN+rVV10 relaxation in a fixed cell, 11 runs (cell with vacuum): from 52 s (100 atoms, 6 k-points, 7 steps) to 5.4 min (150 atoms, 4 k-points, 16 steps) on 16 vCPUs (Intel Xeon), summing to 35 min.", "r²SCAN+rVV10 single point, 21 runs: from 8 s (50 atoms, 24 k-points) to 2.5 min (250 atoms, 4 k-points, cell with vacuum) on 16 vCPUs, summing to 15 min.", "r²SCAN+rVV10 single point with band energies, 7 runs: from 8 s (50 atoms, 12 k-points, bands at 1 k-point) to 5.1 min (250 atoms, 4 k-points, bands at 14 k-points, cell with vacuum) on 16 vCPUs (Intel Xeon), summing to 19 min.", "HSE06 single point with band energies (50 atoms, 18 k-points, bands at 1 k-point): 34 s on 32 vCPUs (Intel Xeon).", "HSE06 single point, 5 runs (cell with vacuum): from 79 s to 2.6 min (both of those: 150 atoms, 2 k-points) on 16 vCPUs, summing to 9.0 min.", "Together these used 33 vCPU-hours.", "These runs were for 6 cuts of its faces together."]}}